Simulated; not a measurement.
{"formula": "Li3P7", "space_group": "P2_12_12_1", "property": "piezoelectric response", "method": {"name": "r²SCAN, from the Berry phases and stresses of strained cells, the Born charges and the vibrations at Γ, at 0 K", "program": "dft", "known_error": "In our tests of r²SCAN on three crystals like wurtzite, d₃₃ was 2 to 20% from the measured one, and a soft crystal's coefficients, or those whose electrons' and atoms' parts largely cancel, can be much further off."}, "notes": ["The coefficients are the independent ones of one domain, in Voigt's notation, with x along a and y in the plane of a and b. e is for a held strain, and d for a free crystal. Both change sign in the inverted crystal.", "The remaining notes are on the crystal's structure and ground state.", "The gap in r²SCAN is typically 20 to 30% too narrow, by our tests."], "values": {"largest_longitudinal_e_C_per_m2": 0.14, "largest_longitudinal_d_pC_per_N": 5.0, "largest_shear_d_pC_per_N": 10.2, "size_of_hydrostatic_d_pC_per_N": 0.0, "largest_longitudinal_g_mV_m_per_N": 56.2, "largest_thickness_coupling_k2_percent": 0.5, "largest_shear_thickness_coupling_k2_percent": 1.3, "largest_clamped_film_e31f_C_per_m2": 0.14, "largest_harvesting_figure_GPa": 0.23, "e_C_per_m2": {"e14": 0.11, "e25": 0.13, "e36": 0.14}, "d_pC_per_N": {"d14": 8.2, "d25": 10.2, "d36": 7.4}, "elastic_constants_GPa": {"C11": 50.1, "C12": 20.6, "C13": 18.0, "C22": 38.8, "C23": 18.3, "C33": 37.6, "C44": 12.9, "C55": 12.3, "C66": 18.3}}, "structure": {"cell": {"a": 7.625, "b": 9.831, "c": 10.536}, "sites": [["Li", "4a", 0.0703, 0.0255, 0.0147], ["Li", "4a", 0.0977, 0.801, 0.8093], ["Li", "4a", 0.1508, 0.6929, 0.3161], ["P", "4a", 0.0334, 0.9298, 0.2343], ["P", "4a", 0.0339, 0.9436, 0.566], ["P", "4a", 0.0945, 0.6334, 0.0048], ["P", "4a", 0.1265, 0.2816, 0.0046], ["P", "4a", 0.1366, 0.0483, 0.3882], ["P", "4a", 0.1841, 0.4287, 0.6178], ["P", "4a", 0.218, 0.3747, 0.1805]], "relaxed_in": "r²SCAN", "starting_structure": "a calculated one from the Materials Project"}, "ground_state": {"method": "r²SCAN", "program": "dft", "energy_above_hull_meV_per_atom": 3, "magnetic_order": "none"}, "notes_on_the_results": {"notes": ["The longitudinal e is largest in size along (x, y, z) = (0.58, 0.58, 0.58), at +0.14 C/m². Of that, +0.07 comes from the electrons with the atoms held, and +0.07 from the atoms' shifts, to which the vibration at 160 cm⁻¹ (67% Li and 33% P, by kinetic energy) gives +0.06.", "A plate's most nearly longitudinal thickness vibration has a coupling k² of up to 0.5%, with the plate's normal along (x, y, z) = (0.53, 0.58, 0.62). Along it, the static permittivity with the cell held is 9.8, and the stiffness against stretching is 45 GPa. A shear thickness vibration's k² is up to 1.3%, with the normal along (x, y, z) = (0.00, 0.68, 0.73). Its motion is along (x, y, z) = (1.00, 0.00, 0.00), with an e of 0.13 C/m² in size and a stiffness at zero field of 15.1 GPa. The static permittivity along that normal is 9.6.", "In a film that its substrate holds in the plane, the transverse coefficient e₃₁,f, which is the charge on its faces for a stretch in the plane, is up to 0.14 C/m² in size, with the film's normal along (x, y, z) = (0.49, 0.70, 0.52). With that normal, e₃₁,f is −0.14 C/m² for a stretch along (x, y, z) = (0.80, −0.12, −0.59), against −0.09 for one across that. Of the −0.14, −0.08 comes from the electrons with the atoms held, and −0.06 from the atoms' shifts, to which the vibration at 245 cm⁻¹ (68% Li and 32% P, by kinetic energy) gives −0.06. The harvesting figure e₃₁,f²/ε is up to 0.23 GPa, with the normal along (x, y, z) = (0.48, 0.71, 0.51), where the film's relative permittivity is 9.7.", "In size, the largest longitudinal d is 5.0 pC/N, along (x, y, z) = (0.58, 0.58, 0.58). The largest voltage coefficient g of a plate with electrodes on its faces, which is d over the free crystal's permittivity, both along its normal, is 56.2 mV m/N, along (x, y, z) = (0.58, 0.58, 0.58). The largest shear coefficient of any cut is 10.2 pC/N in size, with the field along b, and the shear in the plane normal to the field. The crystal isn't polar, so an equal pressure on all sides gives no polarisation."]}, "run_times": {"this_property": ["r²SCAN DFPT Γ-point phonons, permittivity and Born charges with their ground state (40 atoms, 24 k-points, further k-points of its own for the field's response): 3.8 min on 16 vCPUs (AMD EPYC).", "r²SCAN single point with Berry-phase polarisation, 7 runs (40 atoms, 36 k-points): 19 to 31 s each on 16 vCPUs (Intel Xeon), summing to 2.7 min.", "Together these used 1.7 vCPU-hours."]}}